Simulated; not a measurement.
{"formula": "Na5InO4", "space_group": "Pmmn", "property": "spin–orbit splittings at the band edges", "method": {"name": "r²SCAN with spin–orbit coupling", "program": "dft", "known_error": "In our tests on 11 semiconductors with no atom heavier than tellurium, r²SCAN's split-off energies were typically 5% under the measured ones (in Carrier and Wei, arXiv:cond-mat/0403409), while its gaps are usually too narrow, and its spin splittings have had only one test against measurement (Sakano et al., arXiv:1205.3005)."}, "notes": ["The bands, and so the gap, were made self-consistent with spin–orbit coupling, with no atom moved.", "The crystal has an inversion, which with time reversal keeps every level twofold, so no band's spins are split.", "Coordinates of k are in the reciprocal axes of the conventional cell.", "The remaining notes are on the crystal's structure and ground state.", "A real form can lie above another if it is made at high pressure or temperature. DFT can also misrank two forms, as r²SCAN puts rutile above anatase, and hcp Co above bcc.", "The gap of an oxide of Zn, Cd, In or tetravalent Sn in r²SCAN is often half the real one."], "values": {"r²SCAN_gap_without_the_coupling_eV": 2.34, "r²SCAN_gap_with_the_coupling_eV": 2.34, "valence_top_at": "zone-boundary point k = (0, 0, 0.5)", "conduction_bottom_at": "Γ", "valence_spin_splitting_meV": 0, "valence_spin_splitting_coefficient_α_eV_Å": 0, "conduction_spin_splitting_meV": 0, "conduction_spin_splitting_coefficient_α_eV_Å": 0}, "structure": {"origin_choice": 2, "cell": {"a": 7.365, "b": 7.573, "c": 5.453}, "sites": [["Na", "2a", 0.25, 0.25, 0.1967], ["Na", "8g", 0.0101, 0.5554, 0.2557], ["In", "2b", 0.25, 0.75, 0.7794], ["O", "4e", 0.25, 0.5166, 0.9828], ["O", "4f", 0.5119, 0.25, 0.4216]], "relaxed_in": "r²SCAN", "starting_structure": "a calculated one from the Materials Project"}, "ground_state": {"method": "r²SCAN", "program": "dft", "energy_above_hull_meV_per_atom": 6, "magnetic_order": "none"}, "notes_on_the_results": {"notes": ["Without the coupling, neither edge is a threefold level that lies clear of the other bands, so no split-off energy is given.", "The remaining notes are on the crystal's structure and ground state.", "The crystal lies 6 meV per atom above another structure of this formula, one from the Materials Project in space group Pbca."]}, "run_times": {"this_property": ["r²SCAN+SOC single point with band energies (20 atoms, 45 k-points, with a search for the band edges over many further k-points): 15 s on 16 vCPUs (AMD EPYC)."]}}